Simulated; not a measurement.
{"property": "migration barrier of a dopant or an impurity", "host": "SrTiO3", "host_structure": "tetragonal", "guest": "Sb", "defect": "interstitial Sb", "charge": 5, "unpaired_electrons": 0, "choice_of_charge": "A rough first look in r²SCAN tried the charges +5, +3, +1 and −1, and set aside +1 and −1, for which it had no lowest form that held its carriers. This one was taken as the lowest of the rest over part of the gap. It needn't be the stable one at a given Fermi level.", "definition": "The highest point of the lowest path that was found on which the guest can travel without end in at least one direction, counted from the defect's lowest form (a form is a relaxed local minimum), at a fixed charge and spin. As for diffusion in equilibrium, the path needn't pass through that form, though a guest that starts there has to get out of it first. The guest may take a host atom's site while that atom stays beside it (within 3.3 Å for the lowest form, unless the path has a lower one, and about 4.7 Å on the way, or 0.3 Å more in the larger cell). It leaves out the energy to form the defect, and any trapping at others.", "method": "Plane-wave PAW DFT in our DFT code, on the host's r²SCAN lattice, with the supercell fixed and all atoms free. Forms were relaxed from many starts and joined by climbing-image elastic bands, in r²SCAN at 420 eV, in 80 sites with one mean-value k-point. The search then went on from its low forms and hops in 270 sites with one mean-value k-point. In all it took 233 relaxations and 221 bands in r²SCAN. r²SCAN's barrier is from single points on the deciding structures, at 520 eV with 2×2×2 k-points. HSE06's adds to each of those the change from r²SCAN to HSE06 in the 80-site cell, where both relaxed the forms and the bands. HSE06 had no search of its own. The barrier has no spin polarisation. Single points at 420 eV, with the searches' k-points, then tested the lowest form and the highest saddle against r²SCAN's triplet and, if that lay under 2.5 eV above, against a start with opposite spins. Warnings about magnetism can come from those. A charged cell has a uniform background, and no correction, which would nearly cancel in a barrier. There is no zero-point, thermal, spin–orbit or added dispersion term.", "known_errors": "Against measured barriers of interstitials, r²SCAN missed 13 in covalent semiconductors, mostly silicon, by 0.11 eV on average (at worst 0.75 too low); 5 of H, Li and He in TiO₂, SnO₂ and In₂O₃ by 0.42 eV on average (at worst 1.15 too low); and 10 loosely measured ones, most in nitrides, by 0.43 eV on average (at worst 1.15 too low). HSE06 did about as well. None was of a halogen or in HfO₂, ZrO₂ or Al₂O₃, and a measured barrier can include trapping or be along a harder direction. The search can miss a lower form or path. A second one, with other random starts and twice the effort, moved 3 of 97 barriers by over 0.1 eV. VASP, on the same structures, came within 0.02 eV of 18 r²SCAN barriers of closed-shell defects in hosts with a gap, on average, and 0.11 at worst.", "migration_barrier_eV": {"r2SCAN": 3.76, "HSE06": 3.79}, "r2SCAN_barrier_is_for_travel": "in all three dimensions, to within about 0.05 eV", "directions": {"about": "These are r²SCAN's as relaxed, and those by extent count from form A. Directions and planes are in the conventional cell, and stand for their equivalents, which together may span more dimensions than one path does. All but the lowest had a lighter search, and so are upper bounds.", "r2SCAN_barriers_by_extent_of_travel_eV": {"along [0 0 1]": 3.76, "in all three dimensions": 3.76}, "if_it_never_rests_on_a_host_site": {"r2SCAN_barrier_eV": 2.13, "from_a_form_whose_r2SCAN_energy_is_eV": 1.63, "which_is": "Sb between the sites. Nearest to the guest are 6 O at 1.91 to 2.03 Å."}}, "path": {"about": "Structures and energies here are r²SCAN's as relaxed, before the final single points, and energies count from form A. A letter stands for all of a form's copies by symmetry, and a hop may be taken either way. Up to five of the lowest forms are listed, with those on the path. Other atoms than those named may lie well off their sites.", "forms": {"A": {"r2SCAN_energy_eV": 0.0, "is": "Sb on a site of Ti, with a displaced Ti atom 3.2 Å from it. Nearest to the guest are 6 O at 1.94 to 2.00 Å."}, "B": {"r2SCAN_energy_eV": 0.0, "is": "Sb on a site of Ti, with a displaced Ti atom 3.2 Å from it. Nearest to the guest are 6 O at 1.94 to 2.00 Å."}, "C": {"r2SCAN_energy_eV": 0.03, "is": "Sb on a site of Ti, with a displaced Ti atom 3.2 Å from it. Nearest to the guest are 6 O at 1.94 to 2.01 Å."}, "D": {"r2SCAN_energy_eV": 0.04, "is": "Sb on a site of Ti, with a displaced Ti atom 3.2 Å from it. Nearest to the guest are 6 O at 1.94 to 2.01 Å."}, "E": {"r2SCAN_energy_eV": 0.05, "is": "Sb on a site of Ti, with a displaced Ti atom 3.2 Å from it. Nearest to the guest are 6 O at 1.95 to 2.00 Å."}, "F": {"r2SCAN_energy_eV": 1.63, "is": "Sb between the sites. Nearest to the guest are 6 O at 1.91 to 2.03 Å."}, "G": {"r2SCAN_energy_eV": 1.66, "is": "Sb between the sites. Nearest to the guest are 6 O at 1.91 to 2.04 Å."}, "H": {"r2SCAN_energy_eV": 1.69, "is": "Sb between the sites. Nearest to the guest are 6 O at 1.90 to 2.04 Å."}, "I": {"r2SCAN_energy_eV": 2.14, "is": "Sb between the sites. Nearest to the guest are 5 O at 1.85 to 1.97 Å."}, "J": {"r2SCAN_energy_eV": 2.17, "is": "Sb between the sites. Nearest to the guest are 5 O at 1.85 to 1.97 Å."}}, "hops": [{"hop": 1, "between": ["F", "F"], "largest_moves": "Sb by 1.3 Å, O by 1.1 Å and O by 1.1 Å", "r2SCAN_energies_along_it_eV": [1.63, 1.91, 2.29, 2.7, 3.76, 2.39, 2.25, 1.66, 1.63], "is_the_highest": true}, {"hop": 2, "between": ["F", "I"], "largest_moves": "O by 0.9 Å and Sb by 0.5 Å", "r2SCAN_energies_along_it_eV": [1.63, 1.66, 1.91, 2.16, 2.14]}, {"hop": 3, "between": ["J", "I"], "largest_moves": "Sr by 0.7 Å and Sb by 0.5 Å", "r2SCAN_energies_along_it_eV": [2.18, 2.18, 2.19, 2.15, 2.14]}, {"hop": 4, "between": ["J", "G"], "largest_moves": "O by 0.9 Å and Sb by 0.5 Å", "r2SCAN_energies_along_it_eV": [2.18, 2.21, 1.97, 1.7, 1.65]}, {"hop": 5, "between": ["G", "H"], "largest_moves": "O by 1.1 Å, O by 1.0 Å, O by 0.9 Å, O by 0.9 Å and Sb by 0.8 Å", "r2SCAN_energies_along_it_eV": [1.66, 2.11, 2.27, 1.95, 1.69]}, {"hop": 6, "between": ["H", "H"], "largest_moves": "Sb by 1.4 Å, O by 1.1 Å, O by 1.1 Å, O by 1.1 Å, O by 1.1 Å and Sr by 1.1 Å", "r2SCAN_energies_along_it_eV": [1.68, 1.9, 2.19, 2.22, 2.2, 2.23, 1.81, 1.69]}], "a_sequence_of_hops_that_repeats": [1, 2, 3, 4, 5, 6, 5, 4, 3, 2], "at_the_highest_saddle": "Nearest to the guest are 4 O at 1.88 to 1.89 Å."}, "r2SCAN_as_relaxed_by_sites_in_the_supercell_eV": {"80": 3.51, "270": 3.76, "80, for the larger cell's form and saddle": 3.5}, "structures": {"about": "The cells are the host's r²SCAN ones. The atoms are those within 4.5 Å of the guest, in Å from it, as r²SCAN relaxed them. The saddle needn't lie beside the lowest form.", "space_group": "I4/mcm (140)", "conventional_cell_ang": [[5.518, 0.0, 0.0], [0.0, 5.518, 0.0], [0.0, 0.0, 7.827]], "supercell_ang": [[-16.554, 0.0, 0.0], [0.0, 16.554, 0.0], [8.277, -8.277, -11.741]], "lowest_form": ["Sb 0.00 0.00 0.00", "O -1.38 1.35 -0.16", "O -1.23 -1.50 0.13", "O 0.00 0.19 1.97", "O 0.00 -0.28 -1.97", "O 1.68 -1.04 0.27", "O 1.45 1.33 -0.38", "Ti 3.19 0.38 0.41", "Sr -0.10 2.78 2.03", "Sr -0.09 2.79 -2.03", "Sr -2.84 -0.01 -1.97", "Sr -2.85 -0.01 2.00", "Sr -0.12 -2.87 -1.99", "Sr -0.08 -2.83 2.08", "Sr 2.62 -0.12 -2.37", "Sr 2.52 -0.18 2.79", "O 2.86 2.03 1.57", "Ti 2.72 -2.82 0.06", "Ti -2.84 2.78 0.04", "Ti -0.12 -0.05 -3.99", "Ti -2.84 -2.82 0.05", "Ti 2.66 3.00 -0.14", "Ti -0.20 -0.02 4.06", "O 1.26 -3.97 0.06", "O 2.51 -2.72 -2.00", "O 4.06 -1.25 -0.32", "O -1.42 1.35 -3.80", "O -2.73 2.66 1.93", "O -1.50 -1.34 3.80", "O -4.10 -1.34 0.05", "O -2.78 -2.65 -1.98", "O 1.32 1.40 -3.88", "O 4.06 1.34 -0.74", "O -1.41 4.12 -0.03", "O 1.33 4.15 0.25", "O 2.83 -2.74 1.98", "O -4.18 1.39 -0.03", "O -2.81 -2.88 1.94", "O -1.49 -4.21 -0.11", "O -2.86 2.81 -1.97", "O 1.18 -1.52 4.04", "O -1.46 1.38 4.02"], "highest_saddle": ["Sb 0.00 0.00 0.00", "O 1.30 -1.34 0.25", "O -1.32 1.31 -0.31", "O 1.31 1.35 0.20", "O -1.32 -1.33 -0.26", "Sr -0.08 -0.02 -2.74", "Sr -0.07 -0.02 2.77", "Ti 2.99 -0.02 0.05", "Ti -0.06 3.01 0.07", "Ti -3.03 -0.01 0.05", "Ti -0.05 -3.03 0.07", "O 2.39 -0.02 -1.91", "O -2.46 0.01 1.86", "O -0.23 2.69 1.92", "O 0.14 -2.73 -1.97", "O -0.23 -2.75 1.93", "O 0.14 2.76 -1.97", "O 2.92 0.01 1.94", "O -2.96 -0.03 -1.98", "O 4.08 -1.43 -0.15", "O 4.12 1.37 -0.17", "O 1.38 -4.12 0.11", "O -1.47 4.10 -0.12", "O -4.12 1.42 0.12", "O 1.33 4.15 0.13", "Sr 2.74 2.77 -1.96", "Sr 2.74 -2.81 -1.96", "O -4.16 -1.39 0.14", "O -1.43 -4.15 -0.14", "O 1.39 1.41 3.93", "O 1.41 -1.43 3.91", "Sr 2.75 2.76 2.08", "O -1.49 1.43 -3.91", "Sr 2.75 -2.79 2.07", "Sr -2.84 2.77 -1.99", "Sr -2.84 -2.80 -1.99", "O -1.49 -1.44 -3.95", "Sr -2.83 2.77 2.06", "Sr -2.83 -2.80 2.06"]}, "warnings_in_any_run_including_those_set_aside": {"cutoff_below_recommended": "The cutoff of 420 eV is below the recommended 500 eV.", "neb_end_point": "The last end point is at least 0.498 eV higher than another geometry on the same side of the energy maximum, so the barrier from this end point is underestimated.", "barrier_in_doubt": "The path is highest at an end point, so it has no barrier, to the accuracy of force_tolerance.", "lost_moment": "An atom or the cell lost its initial magnetic moment.", "changed_orbitals": "An atom's p, d or f electrons moved to other orbitals or atoms between two SCF runs."}, "run_times": ["a first look at one charge, with several r²SCAN relaxations side by side, in our DFT code (81 atoms): 186 s on 16 vCPUs (AMD EPYC).", "a stretch of the search, which is many r²SCAN relaxations and elastic bands, in our DFT code, 12 runs (81 to 271 atoms): 1,909 to 7,866 s each on 16 vCPUs (AMD EPYC).", "r²SCAN single point, in our DFT code, 2 runs (81 atoms): 19 to 21 s each on 16 vCPUs (AMD EPYC).", "r²SCAN single point, at the higher cutoff and on the finer mesh, in our DFT code, 5 runs (271 atoms): 356 to 413 s each on 16 vCPUs (AMD EPYC).", "relaxations in r²SCAN and then in HSE06, in our DFT code, 3 runs (81 atoms): 81 to 97 s each on 16 vCPUs (AMD EPYC).", "elastic bands in r²SCAN and then in HSE06, with their ends' relaxations, in our DFT code, 2 runs (81 atoms): 498 to 536 s each on 16 vCPUs (AMD EPYC).", "HSE06 single point, in our DFT code (81 atoms): 48 s on 16 vCPUs (AMD EPYC).", "r²SCAN single points that test a closed shell against spin-polarised states, in our DFT code (271 atoms): 704 s on 16 vCPUs (AMD EPYC).", "r²SCAN and HSE06 single points that test a closed shell against spin-polarised states, in our DFT code, 2 runs (81 atoms): 197 to 207 s each on 16 vCPUs (AMD EPYC)."]}